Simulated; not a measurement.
{"formula": "TbFeO3", "space_group": "Pnma", "property": "formation and cohesive energy", "units": {"formation energy": "eV per atom"}, "notes": ["The measured volume is a single paper's, mostly at room temperature, and other papers' can differ from it by 1 or 2%.", "These energies are for 0 K, without zero-point motion, and without spin–orbit coupling unless their method names it.", "The starting structure is a measured one from the Crystallography Open Database, with 20 atoms in the primitive cell.", "Our PAW files hold the 4f electrons of Tb in the core, as those of a trivalent ion, so its 4f moments and levels are left out unless a method treats that shell by name.", "The ground states with a U are in r²SCAN+U (U = 2.5 eV on Fe) and PBE+U (U = 3.5 eV on Fe).", "Each ground state has the lowest of a few collinear magnetic orders, which needn't be the real crystal's.", "A method without structure_from relaxed the crystal itself. Its time sums all of its runs on this crystal, with any search of magnetic orders. A method with structure_from starts from that ground state, whose runs its time leaves out, and so does one with relaxed_again_from, which then relaxes the crystal by its own method. Runs on elements and free atoms, which many crystals share, are mostly left out too. Machines differ, so like runs' times can differ severalfold. K-points are counted before symmetry."], "calculated": {"the local density approximation": [{"method": "LDA", "program": "dft", "notes": ["The ground state's runs didn't search the filling of the open d or f shell, so a state of lower energy, perhaps with a gap, may have been missed.", "Its PAW files were made for PBE, and in tests two programs' LDA formation energies typically differed by 0.01 eV per atom, and by 0.02 in oxides."], "values": {"formation energy": -2.742}, "volume_above_measured_percent": -13.3, "magnetic_order": "ferromagnetic", "vCPU_hours": 12, "longest_run": "LDA relaxation (80 atoms, 48 k-points, spin-polarised, 6 steps): 10 min on 16 vCPUs (AMD EPYC)"}], "GGAs": [{"method": "BLYP", "program": "dft", "values": {"formation energy": -2.525}, "volume_above_measured_percent": 4.6, "magnetic_order": "antiferromagnetic", "vCPU_hours": 9.1, "longest_run": "BLYP relaxation (40 atoms, 80 k-points, spin-polarised, 10 steps): 7.4 min on 16 vCPUs (AMD EPYC)"}, {"method": "PBE", "program": "dft", "values": {"formation energy": -2.415}, "volume_above_measured_percent": 1.1, "magnetic_order": "antiferromagnetic", "vCPU_hours": 3.9, "longest_run": "PBE relaxation (20 atoms, 180 k-points, spin-polarised, 11 steps): 2.4 min on 16 vCPUs (AMD EPYC)"}, {"method": "PBEsol", "program": "dft", "notes": ["Its formation energy is from hcp Tb (space group P6_3/mmc), hcp Fe (space group P6_3/mmc, antiferromagnetic in PBEsol, unlike the real metal; PBEsol puts this form 37 meV per atom lower than bcc Fe) and O₂ molecules."], "values": {"formation energy": -2.49}, "volume_above_measured_percent": -3.1, "magnetic_order": "antiferromagnetic", "vCPU_hours": 30, "longest_run": "PBEsol relaxation (20 atoms, 200 k-points, spin-polarised, 10 steps): 19 min on 32 vCPUs (Intel Xeon)"}, {"method": "revPBE", "program": "dft", "values": {"formation energy": -2.272}, "volume_above_measured_percent": 3.3, "magnetic_order": "antiferromagnetic", "vCPU_hours": 6.2, "longest_run": "revPBE relaxation (20 atoms, 180 k-points, spin-polarised, 12 steps): 4.1 min on 16 vCPUs (Intel Xeon)"}, {"method": "RPBE", "program": "dft", "values": {"formation energy": -2.262}, "volume_above_measured_percent": 4.2, "magnetic_order": "antiferromagnetic", "vCPU_hours": 3.5, "longest_run": "RPBE relaxation (20 atoms, 180 k-points, spin-polarised, 11 steps): 2.0 min on 16 vCPUs (AMD EPYC)"}], "GGAs with dispersion forces": [{"method": "PBE+D3", "program": "dft", "values": {"formation energy": -2.485}, "volume_above_measured_percent": -0.7, "magnetic_order": "antiferromagnetic", "vCPU_hours": 8.5, "longest_run": "PBE+D3 relaxation (20 atoms, 200 k-points, spin-polarised, 11 steps): 10 min on 16 vCPUs (Intel Xeon)"}, {"method": "revPBE+D3", "program": "dft", "values": {"formation energy": -2.412}, "volume_above_measured_percent": -0.2, "magnetic_order": "antiferromagnetic", "vCPU_hours": 5.1, "longest_run": "revPBE+D3 single point (40 atoms, 48 k-points, spin-polarised, light settings): 3.4 min on 16 vCPUs (Intel Xeon)"}], "meta-GGAs": [{"method": "r²SCAN", "program": "dft", "values": {}, "volume_above_measured_percent": -1.1, "magnetic_order": "antiferromagnetic", "vCPU_hours": 2.3, "longest_run": "r²SCAN relaxation (20 atoms, 36 k-points, spin-polarised, 7 steps): 45 s on 16 vCPUs (Intel Xeon)"}, {"method": "r²SCAN+D3", "program": "dft", "values": {}, "volume_above_measured_percent": -1.8, "magnetic_order": "antiferromagnetic", "vCPU_hours": 2.5, "longest_run": "r²SCAN+D3 single point (20 atoms, 64 k-points, spin-polarised, light settings): 79 s on 4 vCPUs (Intel Xeon)"}, {"method": "r²SCAN+D4", "program": "dft", "values": {}, "volume_above_measured_percent": -1.7, "magnetic_order": "antiferromagnetic", "vCPU_hours": 2.3, "longest_run": "r²SCAN+D4 relaxation (20 atoms, 90 k-points, spin-polarised, 6 steps): 67 s on 16 vCPUs (AMD EPYC)"}, {"method": "r²SCAN+rVV10", "program": "dft", "values": {}, "volume_above_measured_percent": -2.0, "magnetic_order": "antiferromagnetic", "vCPU_hours": 2.7, "longest_run": "r²SCAN+rVV10 relaxation (20 atoms, 54 k-points, spin-polarised, 8 steps): 64 s on 16 vCPUs (AMD EPYC)"}], "functionals with a Hubbard U": [{"method": "PBE+U", "program": "dft", "is_fitted_to_such_measurements": true, "notes": ["The reference energies of O₂, F₂, Cl₂ and each metal with a U, and most values of U, were fitted to measured formation enthalpies, which may have included this crystal's."], "values": {"formation energy": -2.781}, "volume_above_measured_percent": 2.5, "magnetic_order": "antiferromagnetic", "vCPU_hours": 4.1, "longest_run": "PBE+U relaxation, with its SCF unconverged (20 atoms, 36 k-points, spin-polarised, 4 steps): 5.2 min on 4 vCPUs (Intel Xeon)"}, {"method": "r²SCAN+U", "program": "dft", "is_fitted_to_such_measurements": true, "notes": ["The reference energies of O₂, F₂, Cl₂ and each metal with a U, and most values of U, were fitted to measured formation enthalpies, which may have included this crystal's."], "values": {}, "volume_above_measured_percent": -0.4, "magnetic_order": "antiferromagnetic", "vCPU_hours": 2.3, "longest_run": "r²SCAN+U single point (20 atoms, 54 k-points, spin-polarised): 2.9 min on 4 vCPUs (AMD EPYC)"}], "hybrid functionals": [{"method": "B3LYP", "program": "dft", "values": {"formation energy": -2.844}, "volume_above_measured_percent": 2.0, "magnetic_order": "antiferromagnetic", "vCPU_hours": 11, "longest_run": "B3LYP relaxation (20 atoms, 24 k-points, spin-polarised, 6 steps): 9.5 min on 16 vCPUs (AMD EPYC)"}, {"method": "HSE06", "program": "dft", "values": {"formation energy": -2.76}, "volume_above_measured_percent": -0.9, "magnetic_order": "antiferromagnetic", "vCPU_hours": 9.4, "longest_run": "HSE06 relaxation (20 atoms, 24 k-points, spin-polarised, 5 steps): 6.4 min on 16 vCPUs (AMD EPYC)"}, {"method": "HSE06+D3", "program": "dft", "values": {"formation energy": -2.837}, "volume_above_measured_percent": -2.9, "magnetic_order": "antiferromagnetic", "vCPU_hours": 9.3, "longest_run": "HSE06+D3 relaxation (20 atoms, 24 k-points, spin-polarised, 6 steps): 6.2 min on 16 vCPUs (AMD EPYC)"}, {"method": "HSEsol", "program": "dft", "values": {"formation energy": -2.845}, "volume_above_measured_percent": -3.4, "magnetic_order": "antiferromagnetic", "vCPU_hours": 8.5, "longest_run": "HSEsol relaxation (20 atoms, 24 k-points, spin-polarised, 6 steps): 6.8 min on 16 vCPUs (AMD EPYC)"}, {"method": "PBE0", "program": "dft", "values": {}, "volume_above_measured_percent": -0.9, "magnetic_order": "antiferromagnetic", "vCPU_hours": 8.4, "longest_run": "PBE0 relaxation (20 atoms, 24 k-points, spin-polarised, 5 steps): 6.0 min on 16 vCPUs (AMD EPYC)"}, {"method": "r²SCAN0", "program": "dft", "values": {"formation energy": -3.046}, "volume_above_measured_percent": -2.1, "magnetic_order": "antiferromagnetic", "vCPU_hours": 9.7, "longest_run": "r²SCAN0 relaxation (20 atoms, 24 k-points, spin-polarised, 5 steps): 9.3 min on 16 vCPUs (Intel Xeon)"}, {"method": "r²SCANh", "program": "dft", "values": {"formation energy": -2.914}, "volume_above_measured_percent": -1.5, "magnetic_order": "antiferromagnetic", "vCPU_hours": 7.1, "longest_run": "r²SCANh relaxation (20 atoms, 24 k-points, spin-polarised, 4 steps): 4.6 min on 16 vCPUs (AMD EPYC)"}]}, "notes_on_the_results": {"notes_on_several_methods": [{"methods": ["r²SCAN", "r²SCAN+D3", "r²SCAN+D4", "r²SCAN+rVV10", "r²SCAN+U"]}]}}